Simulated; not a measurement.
{"formula": "Ti12Ga3Al", "space_group": "P4/mmm", "property": "magnetic ordering temperature, exchange couplings and magnons", "method": {"name": "r²SCAN linear response, with a classical Monte Carlo", "program": "The DFT code and UppASD 6.0.2"}, "notes": ["The spins are turned slightly, with all the electrons free to relax, and the energy is mapped on E = −Σ J e·e over pairs of unit vectors, so a positive J favours parallel spins.", "The response is on a k-mesh of 432 points, with 172 empty bands and a smearing of 0.1 eV.", "The model leaves out anisotropy, which can hold a collinear order against a small gain.", "The Curie–Weiss temperature is much rougher than an ordering temperature, and can have the wrong sign where couplings compete.", "A coupling's neighbours are the number of such pairs that an atom of its first site has, on average.", "An element's sites are numbered as they come in the structure."], "caution": "Some of these results are doubtful; see the notes after them.", "structure": {"cell": {"a": 4.035, "c": 15.999}, "sites": [["Ti", "1a", 0, 0, 0], ["Ti", "1b", 0, 0, 0.5], ["Ti", "2g", 0, 0, 0.2481], ["Ti", "4i", 0, 0.5, 0.1245], ["Ti", "4i", 0, 0.5, 0.3737], ["Ga", "1c", 0.5, 0.5, 0], ["Ga", "2h", 0.5, 0.5, 0.249], ["Al", "1d", 0.5, 0.5, 0.5]], "relaxed_in": "r²SCAN", "starting_structure": "a calculated one from the Alexandria database"}, "values": {"neel_temperature_K": null, "mean_field_temperature_K": null, "curie_weiss_temperature_K": -138, "model_keeps_the_order": false, "magnon_bandwidth_meV": null, "mean_spins_with_what_they_induce_μB": {"Ti4": 0.37, "Ti5": 0.36}, "chief_couplings": [{"pair": "Ti4–Ti4", "distance_Å": 2.85, "neighbours": 4, "spins": "opposed", "J_meV": -2.81}, {"pair": "Ti4–Ti4", "distance_Å": 3.98, "neighbours": 1, "spins": "opposed", "J_meV": 1.32}, {"pair": "Ti4–Ti4", "distance_Å": 4.04, "neighbours": 2, "spins": "parallel", "J_meV": -6.3}, {"pair": "Ti4–Ti4", "distance_Å": 4.04, "neighbours": 2, "spins": "parallel", "J_meV": 4.35}, {"pair": "Ti4–Ti4", "distance_Å": 5.67, "neighbours": 2, "spins": "opposed", "J_meV": -6.81}, {"pair": "Ti4–Ti4", "distance_Å": 5.67, "neighbours": 2, "spins": "opposed", "J_meV": 4.18}, {"pair": "Ti4–Ti4", "distance_Å": 6.96, "neighbours": 4, "spins": "opposed", "J_meV": -3.89}, {"pair": "Ti5–Ti5", "distance_Å": 2.85, "neighbours": 4, "spins": "opposed", "J_meV": -1.76}, {"pair": "Ti5–Ti5", "distance_Å": 4.04, "neighbours": 2, "spins": "parallel", "J_meV": -4.05}, {"pair": "Ti5–Ti5", "distance_Å": 4.04, "neighbours": 2, "spins": "parallel", "J_meV": 2.19}, {"pair": "Ti5–Ti5", "distance_Å": 4.04, "neighbours": 1, "spins": "opposed", "J_meV": -0.91}, {"pair": "Ti5–Ti5", "distance_Å": 5.71, "neighbours": 2, "spins": "opposed", "J_meV": -4.75}, {"pair": "Ti5–Ti5", "distance_Å": 5.71, "neighbours": 2, "spins": "opposed", "J_meV": 3.4}, {"pair": "Ti5–Ti5", "distance_Å": 5.71, "neighbours": 4, "spins": "parallel", "J_meV": -1.05}, {"pair": "Ti4–Ti5", "distance_Å": 3.99, "neighbours": 1, "spins": "opposed", "J_meV": 0.89}, {"pair": "Ti4–Ti5", "distance_Å": 5.67, "neighbours": 2, "spins": "opposed", "J_meV": -5.69}, {"pair": "Ti4–Ti5", "distance_Å": 5.67, "neighbours": 2, "spins": "opposed", "J_meV": 3.34}]}, "ground_state": {"method": "r²SCAN", "program": "dft", "energy_above_hull_meV_per_atom": 15, "magnetic_order": "antiferromagnetic"}, "notes_on_the_results": {"notes": ["With all its spins parallel, the crystal lies 6.6 meV per spin above this order in r²SCAN, which is far less than in the model. So its spins don't follow the model, and none of these values can be relied on.", "In this calculation it is a metal.", "All of one atom's couplings add up to: Ti4 +29.7, Ti5 +23.1 meV. In such a sum each counts as positive where it favours this order. The model fades them out between 7 and 14 Å, and each sum is of the faded ones, though the chief couplings are given whole. Couplings that aren't listed change these sums markedly. In the model, parallel spins lie 31 meV per spin above this order, with the structure held.", "Cooled in UppASD, the model ends in a spiral or canted state, 56 meV per spin below this order. That gain is 80.8% of the cooled state's energy. In that state the Ti4–Ti4 pairs at 5.67 Å that are opposed in this order have a mean cosine of +0.02, and the Ti4–Ti5 pairs at 5.67 Å that are opposed in this order have a mean cosine of +0.02.", "In a classical Monte Carlo (UppASD) the cooled state orders at 528 K, against 582 K in mean field. Since that state isn't the collinear order that was calculated, neither of its temperatures is given as a value. Couplings from small turns may not hold so far from the calculated order, so they suggest only that turning some spins would lower it. Moments this small change their size as they turn, which the model leaves out, so the temperatures may be wrong by a factor of two or more.", "The remaining notes are on the crystal's structure and ground state.", "DFT often gives a metal weak moments that the real one lacks, so this one's may not be real."]}, "run_times": {"this_property": ["r²SCAN single point (16 atoms, 64 k-points, spin-polarised, light settings): 37 s on 4 vCPUs (Intel Xeon).", "r²SCAN single point with exchange couplings (16 atoms, 432 k-points, spin-polarised): 3.9 h on 16 vCPUs (Intel Xeon).", "UppASD, classical Heisenberg Monte Carlo temperature scan with the model's ground state (8 spins and 1,384 couplings per cell, supercells of some thousands of spins): 2.6 min on 16 vCPUs (AMD EPYC).", "Together these used 63 vCPU-hours."]}}